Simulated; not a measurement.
{"formula": "Ni4Pt5", "space_group": "P1", "property": "band gap", "method": {"name": "HSE06, without phonons or spin–orbit coupling", "program": "dft", "known_error": "In our tests HSE06 closed several narrow gaps, of up to 0.3 eV, and an optical one of 0.75 eV. A zero can also be false where the real crystal has a lower symmetry."}, "notes": ["The remaining notes are on the crystal's structure and ground state.", "r²SCAN can give a metal moments that are too large, or that the real one lacks, and can choose the wrong order."], "structure": {"cell": {"a": 4.649, "b": 4.634, "c": 5.968, "alpha": 83.37, "beta": 74.97, "gamma": 80.35}, "sites": [["Ni", "1a", 0, 0, 0], ["Ni", "1a", 0.1154, 0.2177, 0.569], ["Ni", "1a", 0.5708, 0.1072, 0.7828], ["Ni", "1a", 0.7875, 0.5376, 0.8914], ["Pt", "1a", 0.2304, 0.4307, 0.1026], ["Pt", "1a", 0.3329, 0.678, 0.6817], ["Pt", "1a", 0.4563, 0.8808, 0.216], ["Pt", "1a", 0.6771, 0.3212, 0.3374], ["Pt", "1a", 0.8941, 0.7697, 0.4661]], "relaxed_in": "r²SCAN", "starting_structure": "a calculated one from the Alexandria database"}, "values": {"band_gap_eV": 0.0}, "ground_state": {"method": "r²SCAN", "program": "dft", "energy_above_hull_meV_per_atom": 55, "band_gap_eV": 0.0, "band_gap_with_spin_orbit_eV": 0.0, "magnetic_order": "ferromagnetic"}, "notes_on_the_results": {"notes": ["Neither spin has a gap at the Fermi level in HSE06.", "The remaining notes are on the crystal's structure and ground state.", "Another structure of this formula, one from Alexandria in space group C2/m, lies 16 meV per atom below the crystal."]}, "run_times": {"this_property": ["HSE06 single point with band energies (9 atoms, 144 k-points, bands at 11 k-points, spin-polarised): 3.0 min on 16 vCPUs (AMD EPYC).", "HSE06 single point (9 atoms, 144 k-points, spin-polarised): 3.4 min on 16 vCPUs (AMD EPYC).", "Together these used 1.7 vCPU-hours."]}}